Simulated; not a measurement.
{"formula": "Cu5NiCl12", "space_group": "C2/m", "property": "relaxed structure and formation energy", "method": {"name": "r²SCAN+U+rVV10 (U = 3 eV on Cu and 2.4 eV on Ni)", "program": "dft", "known_error": "On oxides, oxysalts and halides of mono- and divalent Cu in our tests, each left out of the fit of its elements' energies, it missed measured formation enthalpies by 0.02 eV per atom on average. Its competing phases and elements may have used any of our builds. Put on one zero, their energies agreed within 0.13 meV per atom in nine of ten, but about one magnetic run in fifty ended in another state."}, "notes": ["A learned potential took the relaxation's first steps, and DFT finished it. No distortion of lower symmetry was looked for, except any that an order of spins or orbitals brings, so the crystal may be unstable against one.", "The hull is built from a list of measured and predicted phases of these elements, in the same method. Most of those were relaxed by a learned potential and then loosely by DFT, which in a few left the potential's cell as it was.", "The energies of the metals with a U, and of O₂, F₂ and Cl₂, each have a shift that is fitted to measured formation enthalpies.", "A label such as Cu1 counts that element's sites, in the structure's order.", "The formation energy is relative to Cu's fitted energy, Ni's fitted energy and Cl₂'s fitted energy.", "Our list of phases has no other structure of this formula, so none was compared.", "In our tests on five chlorides and bromides, the gap in r²SCAN with a U was up to 1.5 eV too narrow.", "r²SCAN+U+rVV10 can choose the wrong magnetic order, or give one to a crystal that really has none.", "Where Cu is beyond divalent, the gap and the moments can be false: r²SCAN with a U gave both to LaCuO₃, whose films are paramagnetic metals (Wang et al., arXiv:2504.07369, 2025)."], "caution": "Some of these results are doubtful; see the notes after them.", "values": {"formation_energy_eV_per_atom": -0.789, "energy_above_hull_meV_per_atom": 13, "band_gap_eV": 1.39, "density_g_per_cm3": 3.57, "volume_Å3_per_atom": 20.75, "magnetic_order": "antiferromagnetic", "kind_of_order_is_decided_in_this_method": false, "net_moment_μB_per_formula_unit": 0.0, "dimensions_of_bonding": 2, "is_polar": false, "nearest_neighbours_Å": {"Cu–Cl": 2.28, "Ni–Cl": 2.35}, "neighbours": {"Cu1, Cu2 and Cu3": "6 Cl (4 at 2.28 to 2.32 and 2 at 2.80 to 2.83 Å) [CuCl₆ octahedron, uneven bonds, angles 84 to 97°]", "Ni": "6 Cl (4 at 2.35 and 2 at 2.56 Å) [NiCl₆ octahedron]", "Cl1": "2 Cu at 2.32 Å (93° apart) and 1 Ni at 2.56 Å", "Cl2 and Cl4": "3 Cu (2 at 2.29 to 2.30 and 1 at 2.83 Å, the nearest two 93° apart)", "Cl3": "2 Cu at 2.28 and 2.80 Å and 1 Ni at 2.35 Å"}, "shortest_distances_of_other_pairs_Å": {"Cu–Ni": 3.3, "Cu–Cu": 3.32}, "lowest_mixture_of_other_formulas": [{"formula": "CuCl2", "space_group": "C2/m", "share_of_atoms": 0.833, "formation_energy_eV_per_atom": -0.754, "structure_is_from": "the Materials Project"}, {"formula": "NiCl2", "space_group": "R-3m", "share_of_atoms": 0.167, "formation_energy_eV_per_atom": -1.039, "structure_is_from": "the Materials Project"}], "energy_above_that_mixture_meV_per_atom": 13}, "structure": {"cell": {"a": 6.525, "b": 9.98, "c": 11.754, "beta": 102.63}, "sites": [["Cu", "2a", 0, 0, 0], ["Cu", "4g", 0, 0.3329, 0], ["Cu", "4h", 0, 0.1689, 0.5], ["Ni", "2d", 0, 0.5, 0.5], ["Cl", "4i", 0.1132, 0, 0.3926], ["Cl", "4i", 0.333, 0, 0.8806], ["Cl", "8j", 0.0797, 0.3294, 0.3789], ["Cl", "8j", 0.1674, 0.1667, 0.1189]], "relaxed_in": "r²SCAN+U+rVV10 (U = 3 eV on Cu and 2.4 eV on Ni)", "before_relaxation": {"source": "a calculated one from the Alexandria database", "space_group": "C2/m", "cell": {"a": 6.936, "b": 10.035, "c": 12.674, "beta": 92.77}, "sites": [["Cu", "2a", 0, 0, 0], ["Cu", "4g", 0, 0.3331, 0], ["Cu", "4h", 0, 0.1681, 0.5], ["Ni", "2d", 0, 0.5, 0.5], ["Cl", "4i", 0.1558, 0, 0.4102], ["Cl", "4i", 0.3853, 0, 0.8907], ["Cl", "8j", 0.0968, 0.3316, 0.3889], ["Cl", "8j", 0.1151, 0.1665, 0.1094]]}}, "notes_on_the_results": {"notes": ["Through their 6 Cl, Cu1 and Cu2 each share edges with 6 Cu. Through its 6 Cl, Cu3 shares edges with 3 Cu and 3 Ni. Through its 6 Cl, Ni shares edges with 6 Cu.", "The strongest bonds, judged by their lengths, form layers, and the shortest contact between those is Cl–Cl at 3.60 Å.", "The magnetic order is undecided, since the lowest states are too close to rank with confidence.", "The gap depends on the order: in r²SCAN+U+rVV10 and on the same k-points, another state, with a net moment of 1.0 μB per formula unit, has a gap that is 0.23 eV narrower.", "Occupations of the d shells' natural orbitals, out of 1 for each spin, with U = 3 eV on Cu and 2.4 eV on Ni: Cu1, majority 1.00 × 3, 0.99 × 2 and minority 1.00 × 3, 0.99, 0.46; Cu2, majority 1.00 × 3, 0.99 × 2 and minority 1.00 × 3, 0.99, 0.46; Cu3, majority 1.00 × 3, 0.99 × 2 and minority 1.00 × 3, 0.99, 0.45; Ni, majority 1.00 × 5 and minority 1.00 × 3, 0.21, 0.13.", "The electrons with a U may settle in several states, and this is the lowest that a search found in this cell.", "Whether the band gap is direct is left open, since the calculated cell, of 36 atoms, is nearly 6 copies of a smaller one, whose bands it folds together."]}, "run_times": {"relaxation_and_ground_state": ["The learned potential PET-OMat, first guess at the structure, which DFT may not use (18 atoms): 6 s on 4 vCPUs (AMD EPYC).", "r²SCAN+U+rVV10 single point, 56 runs (spin-polarised): from 5 s (18 atoms, 32 k-points, light settings) to 50 s (36 atoms, 16 k-points, light settings) on 16 vCPUs, summing to 15 min.", "r²SCAN+U+rVV10 single point (18 atoms, 32 k-points, light settings): 15 s on 4 vCPUs (Intel Xeon).", "r²SCAN+U+rVV10 search for the lowest filling of the orbitals (18 atoms, 9 k-points, spin-polarised, light settings): 3.1 min on 4 vCPUs (Intel Xeon).", "r²SCAN+U+rVV10 search for the lowest filling of the orbitals (36 atoms, 4 k-points, spin-polarised, light settings): 17 s on 16 vCPUs (AMD EPYC).", "r²SCAN+U+rVV10 relaxation, 6 runs (spin-polarised): from 20 s (18 atoms, 54 k-points, 2 steps) to 3.2 min (36 atoms, 64 k-points, 4 steps) on 16 vCPUs (Intel Xeon), summing to 7.7 min.", "r²SCAN+U+rVV10 single point with band energies, 2 runs (36 atoms, 64 k-points, spin-polarised): 52 s (bands at 51 k-points) and 2.7 min (bands at 89 k-points) on 16 vCPUs.", "Together these used 7.4 vCPU-hours."]}}